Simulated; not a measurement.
{"formula": "Cs2YNpS4", "space_group": "P2/m", "property": "refractive index and optical absorption", "method": {"name": "r²SCAN+rVV10 by independent particles, moved to HSE06's gap, without excitons, local fields, phonons or spin–orbit coupling", "program": "dft", "known_error": "We have no test on magnets, and in our tests on 54 other crystals with direct gaps over 1.2 eV, it missed the refractive index measured below the gap by 3% on average."}, "notes": ["Spin–orbit coupling, which is left out, splits a partly filled f shell, and may change the gap and this spectrum markedly.", "The onsets share the error of HSE06's gap. We have no test on such magnets, and in our tests on four magnetic dioxides of actinides HSE06 missed the measured gap by 0.3 eV on average.", "The remaining notes are on the crystal's structure and ground state.", "A partly filled 5f shell has several states in r²SCAN, and a calculation can end in one that is up to 0.1 eV per atom above the lowest, with another gap and another ranking of the magnetic orders.", "The ground state's moments on neptunium are the spins alone, without the orbital moments that spin–orbit coupling brings. The real moments on neptunium, and their order, may be quite different, or they may vanish.", "r²SCAN puts the filled 5f levels of neptunium too high and the empty ones too low, so the real gap may be much wider than r²SCAN's.", "With spin–orbit coupling a gap in r²SCAN+rVV10 is usually too narrow, so it needn't be nearer the real one than the gap without.", "r²SCAN+rVV10 can choose the wrong magnetic order, or give one to a crystal that really has none."], "caution": "Some of these results are doubtful; see the notes after them.", "structure": {"cell": {"a": 7.147, "b": 4.127, "c": 8.359, "beta": 106.53}, "sites": [["Cs", "1a", 0, 0, 0], ["Cs", "1e", 0.5, 0.5, 0], ["Y", "1f", 0, 0.5, 0.5], ["Np", "1g", 0.5, 0, 0.5], ["S", "2m", 0.2223, 0, 0.6835], ["S", "2n", 0.2659, 0.5, 0.3154]], "relaxed_in": "r²SCAN+rVV10", "starting_structure": "a calculated one from the Alexandria database"}, "values": {"refractive_index_at_long_wavelengths": 2.25, "electronic_permittivity": 5.04, "refractive_index_at_589_nm": 2.51, "refractive_index_at_589_nm_by_polarisation": {"perpendicular to the ab plane": 2.24, "along b": 2.59, "along a": 2.68}, "birefringence_at_long_wavelengths": 0.191, "birefringence_at_589_nm": 0.437, "abbe_number": null, "onset_of_direct_absorption_at_1_per_μm_eV": 1.93, "onset_above_band_gap_eV": 0.12, "onset_of_direct_absorption_at_10_per_μm_eV": 2.77, "direct_absorption_at_589_nm_per_μm": 4.5, "efficiency_of_an_ideal_solar_cell_0.5_μm_thick_by_direct_absorption_percent": 23.5}, "ground_state": {"method": "r²SCAN+rVV10", "program": "dft", "energy_above_hull_meV_per_atom": 5, "magnetic_order": "antiferromagnetic"}, "notes_on_the_results": {"notes": ["Every transition is moved up by 0.95 eV, which makes the least direct gap 1.82 eV, as in HSE06. That is also its band gap, to within 0.02 eV.", "The transition across r²SCAN+rVV10's least direct gap is weak: its Kane energy 2|p|²/m is 0.12 eV, as a mean over polarisations. The first transition at that point whose mean Kane energy is 1 eV or more lies 2.32 eV higher.", "Some polarisation reaches 1 per μm at 1.85 eV, and at 2.24 eV all of them do, a spread of 0.39 eV. The first polarisation lies along b and the last perpendicular to the ab plane, 90° apart.", "Up to 9 eV, the mean ε₂, smoothed by 0.1 eV, has peaks of 1.7 at 2.8 eV, 1.3 at 3.7 eV, 4.9 at 5.7 eV and 7.6 at 8.2 eV.", "Light of 589 nm lies above the direct gap, so the index there is the real part of a complex one, which we haven't tested and which can change fast with the wavelength. The mean index doesn't rise from 656 nm to 486, where it is 2.49 and 2.42, so it has no Abbe number.", "Sunlight (AM1.5G) offers 19.3 mA/cm² above the band gap of 1.81 eV, of which a film 500 nm thick on a mirror, with no reflection at its front, absorbs 16.9. With only the radiative loss of a perfect absorber with that gap, a film's efficiency would be 23.5%. That is as uncertain as the absorption near the edge.", "The shift exceeds the gap that it corrects, so the strength of the absorption near the edge is uncertain. Where that absorption is strong, the index is uncertain too, even at long wavelengths. In a magnet one shift for all transitions is crude, and those within an ion's own shell, which colour many such crystals, are missing. With Np, spin–orbit coupling could lower the edge by anything from almost nothing to about 1.2 eV, and no value from this spectrum is corrected for that. If p, d or f levels of Np form a band edge, spin–orbit coupling mixes them, which can brighten a weak or forbidden transition, though not one that parity forbids, and can shrink the spread between polarisations. r²SCAN+rVV10 misplaces the f levels of Np, so the transitions from or to them are unreliable."]}, "run_times": {"this_property": ["HSE06 single point with band energies, with its SCF unconverged (16 atoms, 24 k-points, bands at 4 k-points, spin-polarised): 2.6 min on 16 vCPUs (Intel Xeon).", "HSE06 single point with band energies (16 atoms, 24 k-points, bands at 4 k-points, spin-polarised): 18 min on 16 vCPUs (Intel Xeon).", "HSE06 single point with band energies (16 atoms, 24 k-points, bands at 4 k-points, spin-polarised): 10 min on 32 vCPUs (Intel Xeon).", "PBEsol+U single point, 3 runs (16 atoms, 6 k-points, spin-polarised): 20 s to 2.1 min each on 4 vCPUs (Intel Xeon), summing to 3.3 min.", "PBEsol+U search for the lowest filling of the orbitals (16 atoms, 6 k-points, spin-polarised, light settings): 98 s on 4 vCPUs (Intel Xeon).", "r²SCAN+rVV10 single point with independent-particle optics, 2 runs (16 atoms, 84 k-points, spin-polarised): 13 min (1 k-point for the optics, 60 empty bands) and 35 min (118 empty bands, k·p interpolation between the k-points) on 16 vCPUs (Intel Xeon).", "Together these used 24 vCPU-hours."]}}